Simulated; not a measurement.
{"formula": "LaAg4", "space_group": "I4/mmm", "property": "orbital make-up of the electronic states", "method": {"name": "r²SCAN, with Löwdin's projections of the states", "program": "our DFT code", "known_error": "In our tests on 61 crystals, our DFT code and VASP agreed within 0.05 eV on a centre and 1 point on a share nine times in ten, but another choice of orbitals often changes a share by 10 to 60% of itself, and typically moves a centre by 0.1 eV, or by 0.3 for an early metal's d and 0.7 for a metal's p."}, "notes": ["Our DFT code projects the states on free atoms' orbitals, made orthogonal by Löwdin's method, and our own script averages over energy, so counts and shares are approximate.", "A shell's centre is the mean energy of the middle 80% of its filled states, over all its element's atoms, and its marks are the means around their 10% and 90% points. Its count includes its share of the bonds, so a formally empty shell has one too.", "Energies are from the Fermi level, and states are counted down to −12 eV, or −17 for La 5d. A shell may have gaps between its marks, so its centre is a mean and needn't be a level. Weight in a distant band can pull a mark far out, and the centre too.", "Densities of states are of both spins, and are converged to about 5%, except beside narrow peaks and in dips. Those at the Fermi level are averaged over about 0.1 eV, so beside a steep edge they take in its tail.", "The d shell of La is wide enough to take in part of the neighbours' states, so its weight in the filled states and at the Fermi level can be too high.", "The f shell of La is empty in the free atom, so its count is mixed in from other states, and its weight in the filled states and at the Fermi level depends much on the projection."], "caution": "Some of these results are doubtful; see the notes after them.", "values": {"filled_shells": {"La 5d": {"electrons_per_atom": 2.4, "centre_eV": -2.22, "lower_mark_eV": -5.6, "upper_mark_eV": -0.3}, "La 4f": {"electrons_per_atom": 0.1, "centre_eV": -2.48, "lower_mark_eV": -5.6, "upper_mark_eV": -0.2}, "Ag 4d": {"electrons_per_atom": 9.8, "centre_eV": -4.89, "lower_mark_eV": -5.9, "upper_mark_eV": -3.8}}, "states_at_the_fermi_level_per_eV_per_atom": 0.4, "mean_states_per_eV_per_atom_in_ranges_from_the_fermi_level": {"−1.5 to 0 eV": 0.38, "−0.3 to 0 eV": 0.35, "0 to 0.3 eV": 0.45, "0 to 1.5 eV": 0.56}, "shares_at_the_fermi_level_percent": {"La 5d": 46, "Ag 4d": 6, "La 4f": 6, "the rest": 43}, "states_at_the_fermi_level_per_eV_per_atom_of_its_element": {"La 5d": 0.91, "La 4f": 0.11, "Ag 4d": 0.03}}, "structure": {"cell": {"a": 6.637, "c": 4.965}, "sites": [["La", "2a", 0, 0, 0], ["Ag", "8j", 0.1995, 0.5, 0]], "relaxed_in": "r²SCAN", "starting_structure": "a calculated one from the Open Quantum Materials Database"}, "ground_state": {"method": "r²SCAN", "program": "our DFT code", "energy_above_hull_meV_per_atom": 48, "magnetic_order": "none"}, "notes_on_the_results": {"notes": ["Within 1.5 eV of the Fermi level the density of states, per eV and atom and averaged over about 0.1 eV, is highest (0.71) at +0.85 eV. Within 1.5 eV of the Fermi level it is lowest (0.31) at the lower end of that range.", "The rest of the states lies in shells that aren't named, such as most elements' outer s, or in no orbital, as between the atoms. At the Fermi level it is so large that the named shells are a poor description. Most metals' empty p shells aren't projected on, so their neighbours' counts and shares take in part of that weight.", "The remaining notes are on the crystal's structure and ground state.", "The crystal's relaxation began in space group I4/m with 5 atoms in the primitive cell, and ended within 0.03 Å of the higher symmetry of space group I4/mmm."]}, "run_times": {"this_property": ["Our DFT code, r²SCAN single point with density of states (5 atoms, 9×9×9 k-mesh, 17×17×17 k-mesh for the density of states): 18 s on 16 vCPUs (AMD EPYC)."]}}